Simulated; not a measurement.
{"formula": "Lu(SeO3)F", "space_group": "P2_1/m", "property": "point defect", "of": {"defect": "Cl on O's site", "site": ["O", "2e", 0.0809, 0.25, 0.4732]}, "method": {"name": "HSE06 supercell at one k-point, with the atoms held where r²SCAN left them after a search in PBEsol, and corrected for its size", "program": "VASP 6.6.1, with our DFT code for the band gap and the permittivities, and pydefect 0.10.1 for the correction"}, "notes": ["Charges from +1 to −1 were calculated, in a supercell of 48 atoms whose images lie 9.5 Å apart. There, at one mean-value k-point, away from Γ, VASP relaxed twelve defect structures with PBEsol, and then, with r²SCAN, the best at each charge that the defect held. A relaxation stops, often at its first step in the second functional, once it is predicted to gain under 4 meV more in the first or 8 meV in the second, and that gain is counted. One that runs out of steps may have up to 50 meV left. The size correction (after Kumagai and Oba) uses a static permittivity of 4.9 to 10.1 by axis. Of two sites it is on the one that is lowest at a charge of +1, by 0.27 eV in PBEsol. Its other charges were started only there, and on another site its levels may differ.", "Only the nearest neighbours are listed, so longer bonds may be left out.", "The remaining notes are on the crystal's structure and ground state.", "The gap in r²SCAN is typically 20 to 30% too narrow, by our tests."], "caution": "Some of these results are doubtful; see the notes after them.", "structure": {"cell": {"a": 4.304, "b": 6.89, "c": 6.485, "beta": 95.08}, "sites": [["Lu", "2e", 0.0382, 0.25, 0.129], ["Se", "2e", 0.8181, 0.25, 0.6472], ["O", "2e", 0.0809, 0.25, 0.4732], ["O", "4f", 0.0499, 0.5725, 0.1796], ["F", "2e", 0.5372, 0.25, 0.1368]], "relaxed_in": "r²SCAN", "starting_structure": "a calculated one from the Materials Project"}, "values": {"host_band_gap_eV": 5.41, "stable_charges": [1, 0, -1], "transition_levels": [{"charges": "+1/0", "above_valence_band_eV": 2.34, "below_conduction_band_eV": 3.08}, {"charges": "0/-1", "above_valence_band_eV": 3.29, "below_conduction_band_eV": 2.12}]}, "ground_state": {"method": "r²SCAN", "program": "our DFT code", "energy_above_hull_meV_per_atom": 2, "magnetic_order": "none"}, "notes_on_the_results": {"notes": ["VASP then ran HSE06 on three of the defect's structures and on the perfect cell, with the atoms held. Those are the states that were stable in r²SCAN or might become so, and the hybrid hasn't tested any other charge. The valence-band top is the perfect cell's highest level, moved by r²SCAN's step from its k-point to the true top, and the gap of 5.4 eV is HSE06's by our DFT code.", "As the Fermi level rises through the gap, the defect's charge goes from +1 to 0, then −1. (+1/0) lies 2.34 eV above the valence-band top and 3.08 eV below the conduction-band bottom. (0/−1) lies 3.29 eV above the valence-band top and 2.12 eV below the conduction-band bottom.", "Counting from the valence-band top, the study from r²SCAN's energies, in the same gap, has (+1/0) at 2.24 eV; (0/−1) at 3.21 eV.", "At a charge of +1, it has 1 Se at 2.27 Å and 1 Lu at 2.71 Å, where O had 1 Se at 1.67 Å and 1 Lu at 2.22 Å, and lies 0.5 Å off the site. At a charge of 0, with one unpaired electron and 62% of the atoms' spin on one Se, it has 1 Lu at 2.55 Å, 2 Se at 2.77 to 2.98 Å and 3 O at 3.05 to 3.09 Å, where O had 1 Se at 1.67 Å, 1 Lu at 2.22 Å and 3 O at 2.67 to 2.92 Å, and lies 0.5 Å off the site, and one Se atom has moved 0.8 Å away from the defect's site. At a charge of −1, it has 1 Lu at 2.52 Å and 1 Se at 3.01 Å, where O had 1 Se at 1.67 Å and 1 Lu at 2.22 Å (of which 1 Se is now 3.11 Å away), and lies 0.4 Å off the site, and one Se atom has moved 1.3 Å away from the defect's site.", "HSE06 often makes so wide a gap too narrow, by a few tenths of an eV or, in the widest, by over 2 eV, so levels may lie further from one edge or both than is given, and one just inside the true gap may be missed.", "Another form of this crystal is 1 meV per atom lower, so this one may be unstable to a distortion that this supercell can't hold."], "on_the_method": {"known_error": "Twenty donors' levels were 0.13 eV from measured ones on average, but the eight deeper than 0.1 eV were 0.3 off and the worst 1.2."}}, "run_times": {"this_property": ["Our DFT code, r²SCAN single point (12 atoms, 48 k-points): 7 s on 4 vCPUs (AMD EPYC).", "Our DFT code, HSE06 single point with band energies (12 atoms, 36 k-points, bands at 2 k-points): 46 s on 16 vCPUs (Intel Xeon).", "Our DFT code, r²SCAN single point with band energies (12 atoms, 112 k-points, bands at 4 k-points): 7 s on 4 vCPUs (AMD EPYC).", "Our DFT code, r²SCAN DFPT Γ-point phonons, permittivity and Born charges with their ground state (12 atoms, 48 k-points, further k-points of its own for the field's response): 30 s on 16 vCPUs (AMD EPYC).", "pydefect, finite-size charge corrections, 13 runs: 2 to 3 s each on 4 vCPUs (AMD EPYC), summing to 35 s.", "Its runs, timed or not, include those on the perfect crystal, and the semilocal search for the defect's structures."]}}